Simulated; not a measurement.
{"formula": "C11H14BrNO3", "space_group": "P2_1", "property": "spin–orbit splittings at the band edges", "method": {"name": "r²SCAN with spin–orbit coupling", "program": "dft", "known_error": "In our tests on 11 semiconductors with no atom heavier than tellurium, r²SCAN's split-off energies were typically 5% under the measured ones (in Carrier and Wei, arXiv:cond-mat/0403409), while its gaps are usually too narrow, and its spin splittings have had only one test against measurement (Sakano et al., arXiv:1205.3005)."}, "notes": ["The bands, and so the gap, were made self-consistent with spin–orbit coupling, with no atom moved.", "Coordinates of k are in the reciprocal axes of the conventional cell.", "The remaining notes are on the crystal's structure and ground state.", "In a crystal of molecules, the gap in r²SCAN+rVV10 was typically 35 to 45% narrower than by G₀W₀ in our tests."], "values": {"r²SCAN_gap_without_the_coupling_eV": 4.73, "r²SCAN_gap_with_the_coupling_eV": 4.71, "valence_top_at": "near k = (0.25, 0, 0.25)", "conduction_bottom_at": "near k = (0.12, 0.38, −0.17)", "valence_spin_splitting_meV": 12, "conduction_spin_splitting_meV": 5}, "structure": {"cell": {"a": 9.877, "b": 5.746, "c": 11.306, "beta": 114.67}, "sites": [["C", "2a", 0.0332, 0, 0.1817], ["C", "2a", 0.0504, 0.7428, 0.214], ["C", "2a", 0.09, 0.0348, 0.6973], ["C", "2a", 0.1769, 0.06, 0.8442], ["C", "2a", 0.1788, 0.0848, 0.6184], ["C", "2a", 0.2017, 0.6518, 0.2339], ["C", "2a", 0.2553, 0.3215, 0.6504], ["C", "2a", 0.2908, 0.2507, 0.8776], ["C", "2a", 0.3287, 0.3648, 0.7939], ["C", "2a", 0.366, 0.337, 0.5867], ["C", "2a", 0.4318, 0.5659, 0.5997], ["H", "2a", 0.041, 0.8609, 0.6729], ["H", "2a", 0.048, 0.0316, 0.0927], ["H", "2a", 0.0768, 0.5602, 0.8317], ["H", "2a", 0.0732, 0.9261, 0.448], ["H", "2a", 0.1173, 0.098, 0.2611], ["H", "2a", 0.1694, 0.4548, 0.6048], ["H", "2a", 0.2102, 0.4656, 0.2539], ["H", "2a", 0.2205, 0.6826, 0.1468], ["H", "2a", 0.2304, 0.898, 0.892], ["H", "2a", 0.2653, 0.9496, 0.6437], ["H", "2a", 0.2871, 0.7431, 0.3157], ["H", "2a", 0.3076, 0.2973, 0.483], ["H", "2a", 0.4137, 0.499, 0.8289], ["H", "2a", 0.4544, 0.2072, 0.6284], ["O", "2a", 0.0263, 0.7028, 0.3305], ["O", "2a", 0.0615, 0.1077, 0.885], ["O", "2a", 0.0868, 0.0836, 0.4835], ["N", "2a", 0.4811, 0.7515, 0.6123], ["Br", "2a", 0.3811, 0.327, 0.0581]], "relaxed_in": "r²SCAN+rVV10", "starting_structure": "a measured one from the Crystallography Open Database"}, "ground_state": {"method": "r²SCAN+rVV10", "program": "dft", "energy_above_hull_meV_per_atom": 271, "magnetic_order": "none"}, "notes_on_the_results": {"notes": ["Without the coupling, neither edge is a threefold level that lies clear of the other bands, so no split-off energy is given.", "Spins at the valence edge: the band's two branches lie 12 meV apart. The edge lies 0.178 Å⁻¹ from the zone-boundary point k = (0, 0, 0.5), where time reversal makes them meet, and 18 meV higher than the band there. That is more than the splitting, so the edge has been moved by something else, and no linear coefficient describes it. Close to that point the band's branches part by 2αk, with α of 0.10 eV Å roughly along [2 0 −1] and next to nothing across it, which doesn't count as the edge's.", "Spins at the conduction edge: the band's two branches lie 5.4 meV apart. The edge lies 0.171 Å⁻¹ from the zone-boundary point k = (0, 0.5, 0), where time reversal makes them meet, and 29 meV lower than the band there. That is more than the splitting, so the edge has been moved by something else, and no linear coefficient describes it.", "The remaining notes are on the crystal's structure and ground state.", "Its volume ends 6% smaller than in the measured structure from which it began. The calculation leaves out thermal and zero-point expansion."]}, "run_times": {"this_property": ["r²SCAN single point, 2 runs (60 atoms): 5 s (16 k-points) and 24 s (80 k-points) on 16 vCPUs (AMD EPYC).", "r²SCAN single point with band energies, 2 runs (60 atoms, 16 k-points): 40 s (bands at 35 k-points) and 48 s (bands at 61 k-points) on 16 vCPUs (Intel Xeon).", "r²SCAN+SOC single point with band energies (60 atoms, 16 k-points, with a search for the band edges over many further k-points): 2.4 min on 16 vCPUs (Intel Xeon).", "Together these used 70 vCPU-minutes."]}}